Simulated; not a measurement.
{"film": "amorphous In–Ga oxide (In:Ga = 1:2)", "defect": "one added H", "series": "Added H atoms in amorphous In–Ga oxide (In:Ga = 1:2), from site to site", "method": "Plane-wave PAW DFT in our DFT code, at the one k-point (¼, ¼, ¼) and at the film's own fixed lattice. r²SCAN found the structures, with the middle of a smooth cutoff at 330 eV in the searches and then at 540 eV. HSE06, DD-PBE0 and HISS are single points at those structures, at 510 eV. DD-PBE0 has 1/ε∞ = 0.284 of exact exchange, by the film's calculated ε∞, and HISS is a double range-separated hybrid. An even number of electrons was relaxed without spin, and then tested for a lower magnetic state in r²SCAN, but in the hybrids only at saddles with a narrow gap. \"HSE06, relaxed\" is no single point, but has each structure converged again in HSE06. At each charge DFT relaxed starting structures about the site, and for a full shell that stayed there a learned potential proposed more. The lowest form at the site was taken, which needn't be the lowest in the cell. Where hops were searched, it then settled, step by step, into any lower minimum that it reaches with its electrons kept, either over less than 0.2 eV or, if that minimum is no hop away, by a way no higher than its lowest hop. Values are for the settled form unless they say otherwise. H was searched throughout one sphere, of radius 3.5 Å about an O, so its forms lie at different places. At +1 it's a hydroxyl. At −1 it was searched as H⁻ on metal, and separately as a hydroxyl beside two electrons that metals trap within 4.2 Å of the H, and a level takes the lower of those in each method unless it says otherwise. That second search mostly began by drawing two metals together as the O between them made way. It had no learned potential, hops or settling, so how fast its form arises is unknown, and charge 0 wasn't started from it. A hop moves an O or H by over 1.5 Å to another site, or changes what an H is bonded to. It keeps any trapped electrons at every minimum and saddle on its way, and in r²SCAN has a barrier back of at least 0.15 eV. Its barrier is r²SCAN's highest saddle over the start, with no zero-point energy or correction for images. Where it has several, those within 0.1 eV of that one were tested too, and some lower ones, as where its prefactor is large. Its rate adds the waiting time over any of them that lengthens the wait by a quarter or more in some method. An untested one may still be the slowest. A rate is along that one way, and counts no time in any minimum but the start. A hop's end may fall further. A single hop may be undone, so these aren't the activation energies of diffusion. Climbing-image nudged elastic bands (NEBs) ran towards the likeliest neighbouring minima. A saddle was sought at each hump, and any that converged was relaxed down both sides, until saddles, or NEBs with no hump, joined the two ends, or a few rounds had run. The lowest hops found are given, with each sort of end in turn. Rates are from harmonic transition-state theory with quantum modes and no thermal expansion, times Skodje and Truhlar's tunnelling factor for a parabolic barrier. A prefactor is one saddle's rate divided by exp(−barrier/kT), so it includes the zero-point energy, which the barrier leaves out. Every method's rate has r²SCAN's prefactor, in which any other mode within 15 cm⁻¹ of zero counts as 15. The modes are the whole cell's, at the lower cutoff. Structures and charges are r²SCAN's. In, Ga and Zn count as bonded to O within 2.65, 2.35 and 2.5 Å, and to H within 2.45, 2.2 and 2.25. A bond to O is broken or made if it passes that by 0.15 Å on both sides. Coordinates are in Å from the O, the vacant site, the H or the middle of two H.", "film's_making": "The film is modelled by 8 cubic, periodic and stoichiometric cells of 180 atoms, with no surface and no hydrogen of their own. A learned potential cooled each from a melt, at 10 K/ps from 1,900 to 700 K, at no pressure. r²SCAN relaxed the cells to zero pressure, though a cube keeps a shear stress of about 1 GPa, and aged them: it put a vacancy (neutral, and +2) or a proton at each O, or a hydride beside each metal atom, relaxed, undid that and relaxed again, and kept any form that was over 0.04 eV lower with no O–O or metal–metal bond. A wider search can still find lower ones. A sputtered or ALD film isn't made so, and its structure may differ.", "known_errors": "At 34 sites r²SCAN's search was repeated with twice the effort and another seed. Of their 50 lowest barriers, 37 stayed within 0.05 eV. The rest moved by a median of 24%, and three several-fold, mostly as the defect began in another form. At the full cutoff and with opposite finite differences, 12 hops' r²SCAN prefactors moved by 0.08 of a decade (root mean square; 20%), but the harmonic approximation itself wasn't tested. Converged again in cells eight times as large, in r²SCAN at the lower cutoff, 61 barriers moved by 0.10 eV (root mean square; 12% of their mean), and most where the defect rearranges the film widely. Nine more had saddles whose filled level lay over r²SCAN's conduction edge or within 0.3 eV of it, and at least four of those ionised. Even with their electrons kept at the defect, the nine fell by 25% on average (17% in HSE06 at those structures), and two by over 75%. At the same structures, 31 r²SCAN barriers differed in VASP by 0.05 eV (root mean square; 6%). Against the RPA at the same structures, 36 barriers of defects with H were on average 12% lower in r²SCAN, and 7 to 8% in HSE06 and DD-PBE0, while HISS's scattered by 12%. For 24 of bare vacancies, the root mean square difference was 5% in HSE06 and DD-PBE0, 10% in r²SCAN and 14% in HISS. ", "lab_check": "We found no measurement of single hops in a film, or of H⁻'s, so only H⁺'s long-range diffusion was tested. For H⁺ in crystalline In₂O₃, HSE06's diffusivity at 450 °C was 6 times the measured one, within our bar of 30 times, but its activation energy was 44% (0.21 eV) too high, which misses our bar of 25%. In amorphous InGaZnO₄, HSE06's diffusivity (a geometric mean of eight cells) was off from four measured ones by a factor of 12 (from the logarithms' root mean square), within the bar of 30, being about 12 times too low at 100 °C and 19 times too high at 400. Its activation energy was 54% (0.44 eV) over the slope through those four, which misses the bar of 25%, and the other methods' were 46 to 68% over. The search was widened after the first comparison, in which HSE06 had a factor of 14 and 61%. The four are from one study, by way of a later paper's figure, of films rich in H whose ratio we took to be 1:1:1, and don't lie on one line: deuterium's slope up to 200 °C is 0.89 eV, and H's from 300 °C is 1.29. In crystalline ZnO, where we set no bar as measured slopes disagree, HSE06's diffusivity at 300 °C was about 85 times two measured ones, which traps may lower. Models of films' anneals and transistors' drift that were built on like calculations have missed their tests against measurements.", "cell": {"atoms": "In24 Ga48 O108", "side_Å": 13.11, "film's_density_g/cm³": 5.82}, "site": "cell 7, site 124, an O that was chosen at random, apart from its cell's others", "charges": [{"charge": "+1", "start": {"hydrogen_is": "a hydroxyl", "hydrogen": [{"nearest_O_Å": 0.976, "next_O_Å": 2.17, "between_those_O_Å": 3.06, "nearest_O's_metals": "Ga at 1.87 Å (4 O), Ga at 1.96 Å (6 O)", "Bader_charge_e": 0.64}]}, "search": "18 relaxations at neighbouring places, 33 NEBs and 39 saddles", "hops": [{"hop": "the proton moves to another O", "saddles_on_the_way": 1, "H_moves_Å": [1.78], "film's_change": {"furthest_move": "O by 0.94 Å", "move_over_0.5_Å": "2 O", "bonds_broken": "1 Ga–O", "bonds_made": "1 Ga–O"}, "saddle": {"its_unstable_mode_moves_most": "O", "hydrogen": [{"nearest_O_Å": 1.02, "next_O_Å": 1.63, "between_those_O_Å": 2.63, "nearest_O's_metals": "Ga at 1.85 Å (4 O), Ga at 1.94 Å (6 O)", "Bader_charge_e": 0.65}], "moving_O's_metals": "Ga at 1.88 Å (5 O), In at 2.09 Å (6 O)", "atoms_within_3.5_Å_of_the_moving_O_xyz": "O 0.00 0.00 0.00; H -1.13 -0.04 1.18; Ga -0.15 -1.20 -1.44; In 1.80 0.29 1.02; O -0.95 0.38 -2.35; O -1.65 0.02 2.05; O 1.47 -2.03 -0.85; Ga 0.74 1.52 -2.12; O 0.71 1.56 2.30; O 2.34 1.43 -0.90; O -1.70 -2.33 -1.03; O 1.76 -1.35 2.50; O 1.57 0.00 -2.99; In -2.82 1.03 -1.56; O -2.40 2.41 0.01; O 0.22 3.18 -1.31", "imaginary_wavenumber_cm⁻¹": 75}, "end": {"hydrogen_is": "a hydroxyl", "hydrogen": [{"nearest_O_Å": 1.004, "next_O_Å": 1.62, "between_those_O_Å": 2.61, "nearest_O's_metals": "Ga at 1.94 Å (5 O), In at 2.14 Å (6 O)", "Bader_charge_e": 0.64}]}, "end_over_the_start_eV": {"r²SCAN": 0.31, "HSE06": 0.23, "DD-PBE0": 0.22, "HISS": 0.15, "HSE06, relaxed": 0.24}, "barrier_eV": {"r²SCAN": 0.54, "HSE06": 0.51, "DD-PBE0": 0.52, "HISS": 0.52, "HSE06, relaxed": 0.53}, "barrier's_range_across_methods": {"eV": 0.03, "percent_of_their_mean": 6}, "zero-point_change_eV": -0.03, "rates": {"100 °C": {"prefactor_THz": 2.9, "log10_of_the_rate_per_second": {"r²SCAN": 5.2, "HSE06": 5.6, "DD-PBE0": 5.5, "HISS": 5.5, "HSE06, relaxed": 5.4}, "range_in_decades": 0.4, "H's_rate_over_D's": 1.3}, "250 °C": {"prefactor_THz": 2.3, "log10_of_the_rate_per_second": {"r²SCAN": 7.2, "HSE06": 7.5, "DD-PBE0": 7.4, "HISS": 7.4, "HSE06, relaxed": 7.3}, "range_in_decades": 0.3, "H's_rate_over_D's": 1.3}, "400 °C": {"prefactor_THz": 1.9, "log10_of_the_rate_per_second": {"r²SCAN": 8.3, "HSE06": 8.5, "DD-PBE0": 8.4, "HISS": 8.4, "HSE06, relaxed": 8.3}, "range_in_decades": 0.2, "H's_rate_over_D's": 1.2}}}, {"hop": "the proton moves to another O", "saddles_on_the_way": 3, "at_the_highest": "a rearrangement on the way", "H_moves_Å": [1.02], "film's_change": {"furthest_move": "In by 1.52 Å", "move_over_0.5_Å": "1 In and 5 O", "bonds_broken": "4 In–O and 1 Ga–O", "bonds_made": "4 In–O"}, "saddle": {"its_unstable_mode_moves_most": "In", "hydrogen": [{"nearest_O_Å": 1.016, "next_O_Å": 1.63, "between_those_O_Å": 2.61, "nearest_O's_metals": "Ga at 1.86 Å (4 O), In at 2.12 Å (6 O)", "Bader_charge_e": 0.64}], "moving_O's_metals": "Ga at 1.80 Å (4 O), In at 2.04 Å (6 O), In at 2.39 Å (7 O)", "atoms_within_3.5_Å_of_the_moving_O_xyz": "O 0.00 0.00 0.00; Ga 1.61 -0.36 0.72; In -0.34 0.42 -1.96; In -1.35 -1.78 0.84; O -2.31 -0.59 -0.84; O 0.79 -1.59 1.88; In -2.48 1.06 0.45; O -1.78 -0.23 2.19; O -1.00 2.44 -1.18; O 2.22 1.20 1.49; O 0.21 -1.52 -2.63; O 3.17 -0.79 -0.12", "imaginary_wavenumber_cm⁻¹": 61}, "end": {"hydrogen_is": "a hydroxyl", "hydrogen": [{"nearest_O_Å": 0.992, "next_O_Å": 1.79, "between_those_O_Å": 2.73, "nearest_O's_metals": "Ga at 1.87 Å (4 O), In at 2.15 Å (6 O)", "Bader_charge_e": 0.64}]}, "end_over_the_start_eV": {"r²SCAN": 0.4, "HSE06": 0.4, "DD-PBE0": 0.41, "HISS": 0.46, "HSE06, relaxed": 0.4}, "barrier_eV": {"r²SCAN": 0.65, "HSE06": 0.66, "DD-PBE0": 0.68, "HISS": 0.76, "HSE06, relaxed": 0.66}, "barrier's_range_across_methods": {"eV": 0.12, "percent_of_their_mean": 17}, "zero-point_change_eV": -0.02, "rates": {"100 °C": {"prefactor_THz": 24.0, "log10_of_the_rate_per_second": {"r²SCAN": 4.6, "HSE06": 4.5, "DD-PBE0": 4.2, "HISS": 3.0, "HSE06, relaxed": 4.4}, "range_in_decades": 1.6, "H's_rate_over_D's": 1.1}, "250 °C": {"prefactor_THz": 21.0, "log10_of_the_rate_per_second": {"r²SCAN": 7.1, "HSE06": 7.0, "DD-PBE0": 6.8, "HISS": 6.0, "HSE06, relaxed": 6.9}, "range_in_decades": 1.1, "H's_rate_over_D's": 1.1}, "400 °C": {"prefactor_THz": 19.0, "log10_of_the_rate_per_second": {"r²SCAN": 8.4, "HSE06": 8.4, "DD-PBE0": 8.2, "HISS": 7.6, "HSE06, relaxed": 8.3}, "range_in_decades": 0.9, "H's_rate_over_D's": 1.1}}}, {"hop": "the proton moves to another O", "saddles_on_the_way": 3, "at_the_highest": "a rearrangement on the way", "H_moves_Å": [1.25], "film's_change": {"furthest_move": "In by 1.49 Å", "move_over_0.5_Å": "1 In and 5 O", "bonds_broken": "4 In–O", "bonds_made": "3 In–O"}, "saddle": {"its_unstable_mode_moves_most": "In", "hydrogen": [{"nearest_O_Å": 0.996, "next_O_Å": 1.98, "between_those_O_Å": 2.97, "nearest_O's_metals": "Ga at 1.94 Å (4 O), In at 2.17 Å (5 O), In at 2.48 Å (6 O)", "Bader_charge_e": 0.65}], "moving_O's_metals": "Ga at 1.81 Å (4 O), In at 2.04 Å (6 O), In at 2.42 Å (7 O)", "atoms_within_3.5_Å_of_the_moving_O_xyz": "O 0.00 0.00 0.00; Ga 1.63 -0.38 0.70; In -0.33 0.40 -1.98; In -1.32 -1.86 0.81; O -2.30 -0.69 -0.86; O 0.78 -1.65 1.83; In -2.41 1.02 0.47; O -1.76 -0.31 2.19; O -1.04 2.38 -1.13; O 2.30 1.15 1.46; O 0.19 -1.57 -2.65; O 3.16 -0.89 -0.16", "imaginary_wavenumber_cm⁻¹": 61}, "end": {"hydrogen_is": "a hydroxyl", "hydrogen": [{"nearest_O_Å": 0.981, "next_O_Å": 2.14, "between_those_O_Å": 3.1, "nearest_O's_metals": "Ga at 1.94 Å (4 O), In at 2.15 Å (5 O), In at 2.52 Å (6 O)", "Bader_charge_e": 0.63}]}, "end_over_the_start_eV": {"r²SCAN": 0.56, "HSE06": 0.61, "DD-PBE0": 0.64, "HISS": 0.77, "HSE06, relaxed": 0.61}, "barrier_eV": {"r²SCAN": 0.9, "HSE06": 0.99, "DD-PBE0": 1.04, "HISS": 1.22, "HSE06, relaxed": 0.99}, "barrier's_range_across_methods": {"eV": 0.32, "percent_of_their_mean": 31}, "zero-point_change_eV": -0.07, "rates": {"100 °C": {"prefactor_THz": 260.0, "log10_of_the_rate_per_second": {"r²SCAN": 2.3, "HSE06": 1.0, "DD-PBE0": 0.3, "HISS": -2.0, "HSE06, relaxed": 1.1}, "range_in_decades": 4.3, "H's_rate_over_D's": 1.1}, "250 °C": {"prefactor_THz": 190.0, "log10_of_the_rate_per_second": {"r²SCAN": 5.6, "HSE06": 4.7, "DD-PBE0": 4.2, "HISS": 2.6, "HSE06, relaxed": 4.8}, "range_in_decades": 3.1, "H's_rate_over_D's": 1.1}, "400 °C": {"prefactor_THz": 170.0, "log10_of_the_rate_per_second": {"r²SCAN": 7.5, "HSE06": 6.8, "DD-PBE0": 6.4, "HISS": 5.1, "HSE06, relaxed": 6.8}, "range_in_decades": 2.4, "H's_rate_over_D's": 1.1}}}]}, {"charge": "−1", "start": {"hydrogen_is": "H on metal", "hydrogen": [{"nearest_O_Å": 2.401, "its_metals": "In at 1.72 Å (3 O), In at 2.25 Å (5 O)", "Bader_charge_e": -0.34}]}, "search": "22 relaxations at neighbouring places, 17 NEBs and 22 saddles", "ionising": "It can give electrons to the conduction band, as it becomes a hydroxyl. In r²SCAN the lowest such way found has its top 1.10 eV over the start. That is only an upper bound, and has no rate, since the band lies well over its true edge at this k-point.", "hops": [{"hop": "H moves among the metals", "saddles_on_the_way": 2, "at_the_highest": "a rearrangement on the way", "H_moves_Å": [3.21], "film's_change": {"furthest_move": "O by 1.16 Å", "move_over_0.5_Å": "3 O and 1 In", "bonds_broken": "3 In–O and 1 Ga–O", "bonds_made": "2 In–O and 2 Ga–O"}, "saddle": {"its_unstable_mode_moves_most": "O", "hydrogen": [{"nearest_O_Å": 2.377, "its_metals": "Ga at 1.75 Å (4 O), In at 1.91 Å (4 O)", "Bader_charge_e": -0.44}], "moving_O's_metals": "Ga at 1.84 Å (4 O), In at 2.09 Å (6 O)", "atoms_within_3.5_Å_of_the_moving_O_xyz": "O 0.00 0.00 0.00; Ga -0.79 -0.86 -1.42; In 2.09 -0.06 -0.17; Ga 0.41 2.07 1.33; O -0.85 0.86 2.43; In -1.74 -0.99 1.94; O 2.13 1.38 1.33; O -0.37 0.12 -2.91; O -0.39 -2.69 -1.34; O -2.62 -0.93 -1.27; O 2.06 0.54 -2.26; O -3.13 0.46 1.04; Ga 0.61 1.77 -2.76; O -1.29 2.93 0.95; O 2.59 -1.22 1.80", "imaginary_wavenumber_cm⁻¹": 70}, "end": {"hydrogen_is": "H on metal", "hydrogen": [{"nearest_O_Å": 2.369, "its_metals": "Ga at 1.60 Å (4 O), In at 2.22 Å (5 O)", "Bader_charge_e": -0.45}]}, "end_over_the_start_eV": {"r²SCAN": 0.1, "HSE06": 0.23, "DD-PBE0": 0.27, "HISS": 0.4, "HSE06, relaxed": 0.22}, "barrier_eV": {"r²SCAN": 0.47, "HSE06": 0.61, "DD-PBE0": 0.64, "HISS": 0.75, "HSE06, relaxed": 0.6}, "barrier's_range_across_methods": {"eV": 0.28, "percent_of_their_mean": 45}, "zero-point_change_eV": -0.04, "rates": {"100 °C": {"prefactor_THz": 8.5, "log10_of_the_rate_per_second": {"r²SCAN": 6.6, "HSE06": 4.7, "DD-PBE0": 4.3, "HISS": 2.8, "HSE06, relaxed": 4.8}, "range_in_decades": 3.8, "H's_rate_over_D's": 1.0}, "250 °C": {"prefactor_THz": 7.0, "log10_of_the_rate_per_second": {"r²SCAN": 8.3, "HSE06": 7.0, "DD-PBE0": 6.7, "HISS": 5.6, "HSE06, relaxed": 7.0}, "range_in_decades": 2.7, "H's_rate_over_D's": 1.0}, "400 °C": {"prefactor_THz": 6.4, "log10_of_the_rate_per_second": {"r²SCAN": 9.3, "HSE06": 8.2, "DD-PBE0": 8.0, "HISS": 7.2, "HSE06, relaxed": 8.3}, "range_in_decades": 2.1, "H's_rate_over_D's": 1.0}}}, {"hop": "from H on metal to a hydroxyl", "saddles_on_the_way": 1, "H_moves_Å": [1.11], "film's_change": {"furthest_move": "O by 0.51 Å", "move_over_0.5_Å": "1 O", "bonds_broken": "2 Ga–O"}, "saddle": {"its_unstable_mode_moves_most": "H", "hydrogen": [{"nearest_O_Å": 1.407, "next_O_Å": 2.65, "between_those_O_Å": 3.25, "nearest_O's_metals": "Ga at 1.84 Å (4 O), In at 2.14 Å (6 O)", "its_metals": "In at 1.93 Å (3 O), In at 2.36 Å (5 O)", "Bader_charge_e": 0.07}], "atoms_within_3.5_Å_of_the_moving_H_xyz": "H 0.00 0.00 0.00; O -0.06 -1.39 0.23; In 0.06 1.92 -0.20; In 2.33 -0.24 -0.25; Ga -1.85 -1.79 0.28; O 1.99 0.75 1.57; O 1.46 0.34 -2.18; O -1.52 -0.12 -2.20; O -1.34 -0.15 2.43; O -1.68 2.28 1.01; In 0.48 0.57 3.00; O -3.20 -0.50 0.14; In 0.43 -3.10 -0.95; Ga 0.00 1.10 -3.24; O 2.42 -2.13 -1.25", "imaginary_wavenumber_cm⁻¹": 1094}, "end": {"hydrogen_is": "a hydroxyl", "hydrogen": [{"nearest_O_Å": 0.985, "next_O_Å": 2.64, "between_those_O_Å": 3.07, "nearest_O's_metals": "Ga at 1.87 Å (4 O), In at 2.17 Å (6 O)", "Bader_charge_e": 0.54}], "trapped_electrons": {"of_the_highest_filled_level": "In with 3 O has 25% (and gains 0.80 e)"}}, "end_over_the_start_eV": {"r²SCAN": -0.01, "HSE06": -0.11, "DD-PBE0": -0.09, "HISS": -0.04, "HSE06, relaxed": -0.12}, "barrier_eV": {"r²SCAN": 0.56, "HSE06": 0.56, "DD-PBE0": 0.58, "HISS": 0.63, "HSE06, relaxed": 0.56}, "barrier's_range_across_methods": {"eV": 0.08, "percent_of_their_mean": 13}, "zero-point_change_eV": -0.06, "rates": {"100 °C": {"prefactor_THz": 49.0, "log10_of_the_rate_per_second": {"r²SCAN": 6.2, "HSE06": 6.2, "DD-PBE0": 5.9, "HISS": 5.1, "HSE06, relaxed": 6.1}, "range_in_decades": 1.0, "H's_rate_over_D's": 3.4}, "250 °C": {"prefactor_THz": 21.0, "log10_of_the_rate_per_second": {"r²SCAN": 8.0, "HSE06": 8.0, "DD-PBE0": 7.7, "HISS": 7.2, "HSE06, relaxed": 7.9}, "range_in_decades": 0.7, "H's_rate_over_D's": 2.2}, "400 °C": {"prefactor_THz": 15.0, "log10_of_the_rate_per_second": {"r²SCAN": 9.0, "HSE06": 9.0, "DD-PBE0": 8.8, "HISS": 8.4, "HSE06, relaxed": 9.0}, "range_in_decades": 0.6, "H's_rate_over_D's": 1.8}}, "notes": ["At the end, in r²SCAN, the highest filled level lies over the conduction edge or within 0.3 eV of it, so in a larger cell the band may take its electrons."]}]}], "note_on_the_runs": "A run of rough relaxations has up to four, with the time of all and the steps of the longest.", "run_times": ["rough r²SCAN relaxations of a search, in our DFT code, 11 runs (181 atoms): 237 to 844 s each on 4 vCPUs (AMD EPYC).", "rough r²SCAN bands, with their saddles and descents, in our DFT code, 50 runs (181 atoms): 233 to 8,289 s each on 4 vCPUs (AMD EPYC, Intel Xeon).", "r²SCAN saddle search and single point, in our DFT code, 6 runs (181 atoms): 288 to 1,196 s each on 8 vCPUs (AMD EPYC, Intel Xeon).", "single points in HSE06, DD-PBE0, HISS, with the search for lower states, in our DFT code, 10 runs (181 atoms): 43 to 61 s each on one H100.", "HSE06 saddle search and single point, in our DFT code, 5 runs (181 atoms): 30 to 40 s each on one H100.", "r²SCAN relaxation and single point, in our DFT code, 5 runs (181 atoms): 465 to 840 s each on 8 vCPUs (Intel Xeon).", "HSE06 relaxation and single point, in our DFT code, 5 runs (181 atoms): 24 to 36 s each on one H100.", "the whole cell's rough r²SCAN force constants, by finite differences, in our DFT code, 10 runs (181 atoms): 199 to 250 s each on one H100.", "single points in r²SCAN, HSE06, DD-PBE0, HISS, with the search for lower states, in our DFT code, 6 runs (181 atoms): 41 to 66 s each on one H100."]}